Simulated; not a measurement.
{"formula": "C4H14Cl2N2", "space_group": "P2_1/c", "property": "orbital make-up of the electronic states", "method": {"name": "r²SCAN+rVV10, with Löwdin's projections of the states", "program": "our DFT code", "known_error": "In our tests on 61 crystals, our DFT code and VASP agreed within 0.05 eV on a centre and 1 point on a share nine times in ten, but another choice of orbitals often changes a share by 10 to 60% of itself, and typically moves a centre by 0.1 eV, or by 0.3 for an early metal's d and 0.7 for a metal's p."}, "notes": ["Our DFT code projects the states on free atoms' orbitals, made orthogonal by Löwdin's method, and our own script averages over energy, so counts and shares are approximate.", "A shell's centre is the mean energy of the middle 80% of its filled states, over all its element's atoms, and its marks are the means around their 10% and 90% points. Its count includes its share of the bonds, so a formally empty shell has one too.", "What a shell has below the lowest energy that is counted, as in the 2s bands of N, O and F, is left out, so its count can be short.", "Energies are from the valence-band top, and states are counted down to −12 eV. A shell may have gaps between its marks, so its centre is a mean and needn't be a level. Weight in a distant band can pull a mark far out, and the centre too.", "The shares of the highest filled and the lowest empty state are means over any states that are degenerate with them. Those within 0.3 eV can differ, since a flatter band nearby can outweigh that state.", "The remaining notes are on the crystal's structure and ground state.", "In a crystal of molecules, the gap in r²SCAN+rVV10 was typically 35 to 45% narrower than by G₀W₀ in our tests."], "caution": "Some of these results are doubtful; see the notes after them.", "structure": {"cell": {"a": 4.473, "b": 8.287, "c": 10.645, "beta": 92.77}, "sites": [["C", "4e", 0.0796, 0.2063, 0.076], ["C", "4e", 0.1009, 0.562, 0.4709], ["H", "4e", -0.0077, 0.5691, 0.8437], ["H", "4e", 0.1954, 0.2366, 0.4996], ["H", "4e", 0.2162, 0.5081, 0.3927], ["H", "4e", 0.2277, 0.7157, 0.7961], ["H", "4e", 0.2429, 0.1723, 0.151], ["H", "4e", 0.2729, 0.6301, 0.9398], ["H", "4e", 0.2724, 0.6025, 0.5407], ["N", "4e", 0.1185, 0.669, 0.8715], ["Cl", "4e", 0.3757, 0.6033, 0.1564]], "relaxed_in": "r²SCAN+rVV10", "starting_structure": "a measured one from the Crystallography Open Database"}, "values": {"filled_shells": {"C 2p": {"electrons_per_atom": 3.0, "centre_eV": -4.28, "lower_mark_eV": -8.1, "upper_mark_eV": -2.2}, "H 1s": {"electrons_per_atom": 0.6, "centre_eV": -5.22, "lower_mark_eV": -9.1, "upper_mark_eV": -2.2}, "N 2p": {"electrons_per_atom": 3.9, "centre_eV": -7.07, "lower_mark_eV": -8.8, "upper_mark_eV": -3.9}, "Cl 3p": {"electrons_per_atom": 5.7, "centre_eV": -0.48, "lower_mark_eV": -1.1, "upper_mark_eV": -0.2}}, "shares_within_0.3_eV_of_the_valence_band_top_percent": {"Cl 3p": 90, "C 2p": 4, "N 2p": 3, "H 1s": 2, "the rest": 1}, "shares_within_0.3_eV_of_the_conduction_band_bottom_percent": {"H 1s": 42, "C 2p": 14, "Cl 3p": 1, "N 2p": 1, "the rest": 42}, "shares_of_the_highest_filled_state_percent": {"Cl 3p": 85, "C 2p": 8, "H 1s": 4, "N 2p": 3, "the rest": 1}, "shares_of_the_lowest_empty_state_percent": {"H 1s": 41, "C 2p": 15, "N 2p": 1, "the rest": 43}}, "ground_state": {"method": "r²SCAN+rVV10", "program": "our DFT code", "energy_above_hull_meV_per_atom": 64, "magnetic_order": "none"}, "notes_on_the_results": {"notes": ["The rest of the states lies in shells that aren't named, such as most elements' outer s, or in no orbital, as between the atoms. At the conduction-band bottom it is so large that the named shells are a poor description."]}, "run_times": {"this_property": ["Our DFT code, r²SCAN+rVV10 single point with density of states (44 atoms, 54 k-points, 546-point k-mesh for the density of states): 47 s on 16 vCPUs (AMD EPYC)."]}}